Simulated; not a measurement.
{"formula": "BaSr2(BO3)2", "space_group": "C2/m", "property": "effective masses", "method": {"name": "r²SCAN without spin–orbit coupling or phonons, as the bare bands' conductivity masses, averaged over each edge's carriers at 300 K", "program": "The DFT code and BoltzTraP2 26.3.1", "known_error": "In our tests against HSE06 with spin–orbit coupling, r²SCAN's mean masses were 8% off for the electrons of 12 semiconductors and 13% off for the holes of nine, which were mostly too light."}, "notes": ["A carrier's mass is the harmonic mean over directions.", "The distance to the next band is the least at one k-point, among the states within 0.1 eV of the edge.", "The remaining notes are on the crystal's structure and ground state.", "The gap in r²SCAN is typically 20 to 30% too narrow, by our tests."], "structure": {"cell": {"a": 9.292, "b": 5.22, "c": 7.217, "beta": 114.18}, "sites": [["Ba", "2a", 0, 0, 0], ["Sr", "4i", 0.1904, 0, 0.6456], ["B", "4i", 0.4721, 0, 0.2817], ["O", "4i", 0.3121, 0, 0.1719], ["O", "8j", 0.057, 0.2728, 0.3331]], "relaxed_in": "r²SCAN", "starting_structure": "a calculated one from the Open Quantum Materials Database"}, "values": {"electron_mass_mₑ": 0.68, "electron_masses_by_direction_mₑ": {"along b": 0.53, "at 2° from the normal to the ab plane": 0.57, "at 2° from a": 1.3}, "electron_density_of_states_mass_mₑ": 0.71, "effective_density_of_conduction_states_at_300_K_per_cm3": 1.5e+19, "conduction_bottom_at": "Γ", "distance_to_the_next_conduction_band_eV": 1.23, "hole_mass_mₑ": 1.7, "hole_masses_by_direction_mₑ": {"along b": 1.0, "normal to the bc plane": 1.4, "along c": 9.8}, "hole_density_of_states_mass_mₑ": 2.2, "effective_density_of_valence_states_at_300_K_per_cm3": 8.3e+19, "valence_top_at": "Γ", "distance_to_the_next_valence_band_eV": 0.15}, "ground_state": {"method": "r²SCAN", "program": "dft", "energy_above_hull_meV_per_atom": 84, "magnetic_order": "none"}, "run_times": {"this_property": ["r²SCAN single point with band energies (11 atoms, 60 k-points, bands at 93 k-points): 15 s on 4 vCPUs (AMD EPYC).", "r²SCAN single point with band energies, 4 runs (11 atoms, 60 k-points): from 7 s (bands at 320 k-points) to 13 s (bands at 272 k-points) on 16 vCPUs (AMD EPYC), summing to 41 s.", "BoltzTraP2, band interpolation and Boltzmann transport (11 atoms, 3 bands, 592 irreducible k-points): 5 s on 4 vCPUs (AMD EPYC).", "Together these used 12 vCPU-minutes."]}}